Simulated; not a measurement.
{"what": "The passage of one K atom through monolayer h-BN with a 21.8° tilt boundary of pentagons and heptagons, with B–B bonds.", "series": ["Metals through monolayer h-BN with a 21.8° tilt boundary of pentagons and heptagons, with B–B bonds (the metal changes)", "K through openings in monolayer h-BN (the opening changes)"], "method": "Plane-wave PAW DFT in our DFT code, with a smooth cutoff about 510 eV, Gaussian smearing of 0.01 eV, a dipole correction and a search for lower electronic states at each minimum and top. Structures, and every value that names no other method, are from r²SCAN+rVV10 on Γ alone, at its own lattice constant. The values of HSE06+rVV10, rev-vdW-DF2, RPBE are single points at those structures, and not their own minima or saddles. HSE06's rVV10 has our DFT code's own fitted damping. RPBE has no dispersion. The periodic cell is neutral, with one guest, and the sheet free-standing, with no substrate, metal film or field. Energies are static, with no zero-point or thermal terms, and with collinear spin and no spin–orbit coupling.", "search": "The learned potential PET-MAD-S 1.6 proposed the structures: it dropped the atom on up to ten spots of each face (or of one, where they're alike) and put it at 16 random places in the sheet, all within 2.3 Å of the defect's middle, and relaxed 15 ways through, of which 3 had their minima relaxed in DFT. The minima and tops given here were then relaxed in r²SCAN+rVV10, with every atom free and the cell fixed, the tops by a climbing elastic band. The atom was also dropped into the widest channel in r²SCAN+rVV10 itself. The path is the lowest over all those hops, which may be joined through copies by symmetry. Hops that looked far lower than the highest weren't climbed. No path was tried on which the atom stays behind in place of one of the sheet's, so a lower route may exist.", "lab_check": "The barriers are unchecked, as we found no measured one for a metal's passage through a known opening. Against related measurements, mostly on supported sheets or bulk crystals, r²SCAN+rVV10 missed two of our marks. Taking a top under the free atom's energy plus 0.3 eV as passable, it gave 4 of 5 reported outcomes (3 of them inferred with DFT's help), but not the only one that was blocked, Au at bilayer silica. For K on graphene it gave a binding 46% (0.46 eV) stronger, and a height just over 7% lower, than those on graphite, against marks of 25% and 7%. It met our marks on 6 bond lengths in graphene's holes (1.2% off on average; 4 are EXAFS fits of N-doped carbon powders) and on adatoms' sites and magnetism (5 of 6 right, but not Co's site).", "known_errors": "The search can miss a lower path or minimum. A second one, with other random starts and twice the effort, moved 5 of 58 random cases' barriers by over 0.1 eV: one down by 0.4 eV (53%), and four up by 8 to 14%. Another learned potential led DFT to a barrier over 0.1 eV lower in 2 of 27 (by 4 to 5%), and to such a deeper minimum in 1 of 28 (by 7% of its binding). Cells about twice as large moved 10 barriers by 0.05 eV on average (1.5% of their mean, but 45% of the smallest), and their binding energies by up to 7%, though the cases that depend most on the k-mesh weren't among them. In 4 cases VASP, on the same structures, differed by up to 0.02 eV in the barrier (at most 8%) and up to 0.13 eV in the binding energy (29% of that one).", "definitions": "A minimum counts if the guest has pulled none of the sheet's atoms from its place and lies within 3.1 Å of the defect's axis, or else only where no other was found. A landing is the lowest such one that an atom dropped from that side relaxed into, which can lie within the sheet, or at which the proposed paths stopped at over 0.5 Å from the middle on that side, if the way from there has the same top. A barrier is the path's top over that landing, so it leaves out the energy to get away again afterwards. The binding energy is the free atom's and the empty sheet's, less that of the deepest minimum that counts, which needn't lie on the path. A height is over the sheet's middle plane, as that lies about the atom. The solid metal is bcc K.", "empty_sheet": {"cell": "B48N48", "unstrained_lattice_constant_A": 2.499, "faces_are_alike": false, "widest_straight_channel_radius_to_the_nuclei_A": 1.59, "buckling_A": 2.13, "cell_moment_muB": {"r²SCAN+rVV10": 0.0, "HSE06+rVV10": 0.0, "rev-vdW-DF2": 0.0, "RPBE": 0.0}, "highest_filled_and_lowest_empty_level_from_the_upper_vacuum_eV": {"r²SCAN+rVV10": [-5.38, -2.05], "HSE06+rVV10": [-5.95, -1.81]}, "about": "The cell holds two opposed boundaries, 9.7 Å apart, and its sides were relaxed before the guest came. The second has the other element's like bonds, and the levels can be its."}, "free_atom_moment_muB": {"r²SCAN+rVV10": 1.0, "HSE06+rVV10": 1.0, "rev-vdW-DF2": 1.0, "RPBE": 1.0}, "energies": {"barrier_from_above_eV": {"r²SCAN+rVV10": 8.29, "HSE06+rVV10": 8.51, "rev-vdW-DF2": 8.21, "RPBE": 8.12}, "barrier_from_below_eV": {"r²SCAN+rVV10": 8.25, "HSE06+rVV10": 8.42, "rev-vdW-DF2": 8.08, "RPBE": 7.88}, "binding_energy_eV": {"r²SCAN+rVV10": 0.49, "HSE06+rVV10": 0.39, "rev-vdW-DF2": 0.49, "RPBE": 0.2}, "top_over_the_free_atom_eV": {"r²SCAN+rVV10": 7.79, "HSE06+rVV10": 8.12, "rev-vdW-DF2": 7.72, "RPBE": 7.92}, "deepest_minimum_over_the_solid_metal_eV": {"r²SCAN+rVV10": 0.43}, "top_over_the_solid_metal_eV": {"r²SCAN+rVV10": 8.71}, "deepest_minimum_over_an_adatom_on_the_perfect_sheet_eV": {"r²SCAN+rVV10": -0.3, "HSE06+rVV10": -0.2, "rev-vdW-DF2": -0.27, "RPBE": -0.28}, "top_over_an_adatom_on_the_perfect_sheet_eV": {"r²SCAN+rVV10": 7.99, "HSE06+rVV10": 8.31, "rev-vdW-DF2": 7.93, "RPBE": 7.84}}, "agreement": {"barrier_from_above": "The 4 functionals span 0.39 eV (5% of r²SCAN+rVV10's value), and agree on the sign.", "binding_energy": "The 4 functionals span 0.29 eV (59% of r²SCAN+rVV10's value), and agree on the sign.", "top_over_the_free_atom": "The 4 functionals span 0.40 eV (5% of r²SCAN+rVV10's value), and agree on the sign."}, "rates": {"about": "log₁₀ of the passages a second of an atom at the upper landing, by Arrhenius's law with an assumed, and not calculated, attempt frequency of 10¹³ per second. It leaves out getting away on the far side, and the atom's leaving by easier ways.", "at_100_C": {"r²SCAN+rVV10": -99.0, "HSE06+rVV10": -101.9, "rev-vdW-DF2": -97.9, "RPBE": -96.7, "spread_in_decades": 5.3}, "at_400_C": {"r²SCAN+rVV10": -49.1, "HSE06+rVV10": -50.7, "rev-vdW-DF2": -48.5, "RPBE": -47.8, "spread_in_decades": 2.9}}, "landing_from_above": {"height_A": 2.73, "nearest_neighbours_A": {"N": [2.93], "B": [3.11, 3.11, 3.27, 3.27]}, "guest_hirshfeld_moment_muB": 0.31, "guest_bader_charge_e": 0.66, "largest_move_of_a_sheet_atom_A": 0.1, "cell_moment_muB": {"r²SCAN+rVV10": 1.0, "HSE06+rVV10": 1.0, "rev-vdW-DF2": 1.0, "RPBE": 1.0}, "highest_filled_and_lowest_empty_level_from_the_upper_vacuum_eV": {"r²SCAN+rVV10": [-2.25, -1.64], "HSE06+rVV10": [-2.38, -1.6]}}, "landing_from_below": {"height_A": -2.4, "nearest_neighbours_A": {"B": [2.77, 2.77]}, "guest_hirshfeld_moment_muB": 0.08, "guest_bader_charge_e": 0.86, "largest_move_of_a_sheet_atom_A": 0.17, "cell_moment_muB": {"r²SCAN+rVV10": 1.0, "HSE06+rVV10": 1.0, "rev-vdW-DF2": 1.0, "RPBE": 1.0}, "highest_filled_and_lowest_empty_level_from_the_upper_vacuum_eV": {"r²SCAN+rVV10": [-2.86, -2.04], "HSE06+rVV10": [-3.07, -2.23]}}, "top_of_the_path": {"height_A": 0.1, "nearest_neighbours_A": {"N": [2.19, 2.48, 2.48, 2.71, 2.74], "B": [2.23, 2.53, 2.53, 2.56, 2.62, 2.88]}, "guest_hirshfeld_moment_muB": 0.07, "guest_bader_charge_e": 0.74, "sheet_bonds_opened": ["B–N from 1.52 to 4.35 Å"], "largest_move_of_a_sheet_atom_A": 2.53, "cell_moment_muB": {"r²SCAN+rVV10": 1.0, "HSE06+rVV10": 1.0, "rev-vdW-DF2": 1.0, "RPBE": 1.0}, "highest_filled_and_lowest_empty_level_from_the_upper_vacuum_eV": {"r²SCAN+rVV10": [-4.88, -2.89], "HSE06+rVV10": [-5.49, -2.71]}, "energy_of_bending_the_sheet_alone_eV": 8.94}, "path": {"about": "From above to below, in r²SCAN+rVV10. Energies count from the landing from above, and the images' include the smearing's entropy.", "steps": [{"minimum_eV": 0.0, "height_A": 2.73, "nearest_neighbours_A": {"N": [2.93], "B": [3.11, 3.11, 3.27, 3.27]}}, {"hop": "climbed", "top_eV": 8.29, "images_height_A": [2.73, 2.84, 2.79, 2.43, 0.1, -2.56, -2.67, -2.46, -2.4], "images_eV": [0.0, 0.18, 0.46, 2.07, 8.29, 2.57, 0.6, 0.22, 0.03], "images_cell_moment_muB": [1.0, 1.0, 1.0, 1.0, 1.0, 1.0, 1.0, 1.0, 1.0]}, {"minimum_eV": 0.03, "height_A": -2.4, "nearest_neighbours_A": {"B": [2.77, 2.77]}}], "crosses_this_far_from_the_axis_A": 1.1, "higher_paths_tops_eV": [8.6, 8.76]}, "structures": {"about": "Cartesian positions in Å, from r²SCAN+rVV10, of the guest and of 24 of the sheet's atoms about its way.", "cell": [[13.252, 0.0, 0.0], [0.0, 19.331, 0.0], [0.0, 0.0, 14.0]], "empty": ["N 2.84 1.18 1.08", "B 0.93 -3.14 0.40", "B 1.44 0.83 1.02", "B 1.44 -0.83 1.02", "N 0.45 -1.79 0.70", "B 3.67 0.00 1.03", "N 2.84 -1.18 1.08", "B -0.96 -1.41 0.66", "N -3.78 -1.18 1.08", "B -3.30 -2.42 0.64", "N -1.87 -2.55 0.48", "B -2.95 0.00 1.03", "N -1.51 0.00 0.80", "N -3.78 1.18 1.08", "B -3.30 2.42 0.64", "B -1.41 -3.88 0.17", "N -1.87 2.55 0.48", "B -1.41 3.88 0.17", "N 0.45 1.79 0.70", "B -0.96 1.41 0.66", "B 0.93 3.14 0.40", "N 0.00 4.20 0.11", "N 2.35 3.44 0.35", "B 3.33 2.42 0.64"], "landing_from_above": ["K -0.34 0.01 3.53", "N 2.86 1.17 1.11", "B 0.93 -3.13 0.42", "B 1.44 0.81 1.11", "B 1.44 -0.81 1.12", "N 0.44 -1.80 0.75", "B 3.68 0.00 1.04", "N 2.86 -1.17 1.12", "B -0.95 -1.42 0.65", "N -3.78 -1.18 1.10", "B -3.30 -2.41 0.64", "N -1.87 -2.55 0.46", "B -2.95 0.00 1.04", "N -1.50 0.00 0.84", "N -3.78 1.18 1.10", "B -3.30 2.41 0.63", "B -1.41 -3.88 0.16", "N -1.87 2.54 0.45", "B -1.41 3.88 0.14", "N 0.44 1.80 0.74", "B -0.95 1.42 0.65", "B 0.93 3.13 0.41", "N 0.00 4.19 0.09", "N 2.35 3.43 0.36", "B 3.33 2.40 0.65"], "landing_from_below": ["K 1.75 0.01 -1.44", "N 2.85 1.17 1.10", "B 0.93 -3.12 0.38", "B 1.42 0.80 1.19", "B 1.42 -0.80 1.18", "N 0.44 -1.78 0.70", "B 3.69 0.00 1.05", "N 2.85 -1.17 1.10", "B -0.96 -1.41 0.66", "N -3.78 -1.18 1.09", "B -3.30 -2.41 0.64", "N -1.87 -2.54 0.46", "B -2.95 0.00 1.04", "N -1.51 0.00 0.80", "N -3.78 1.18 1.09", "B -3.30 2.41 0.64", "B -1.41 -3.88 0.15", "N -1.87 2.55 0.46", "B -1.41 3.88 0.15", "N 0.44 1.78 0.70", "B -0.96 1.41 0.67", "B 0.93 3.12 0.39", "N 0.00 4.18 0.08", "N 2.35 3.42 0.33", "B 3.33 2.40 0.64"], "top_of_the_path": ["K -0.90 0.62 0.07", "N 2.87 1.02 -0.84", "B 0.86 -3.05 0.90", "B 1.46 0.76 -0.90", "B 1.33 -0.76 0.20", "N 0.35 -1.65 0.88", "B 3.64 -0.02 -0.19", "N 2.74 -1.04 0.31", "B -1.12 -1.47 1.48", "N -3.96 -1.09 1.36", "B -3.42 -2.41 1.30", "N -1.98 -2.64 1.34", "B -2.98 -0.03 1.35", "N -1.72 -0.26 1.91", "N -3.57 1.14 0.38", "B -3.19 2.28 -0.46", "B -1.48 -3.94 1.02", "N -1.85 2.55 -1.16", "B -1.36 3.92 -1.07", "N 0.59 1.80 -1.51", "B -0.84 1.77 -1.84", "B 1.07 3.16 -1.30", "N 0.07 4.22 -1.19", "N 2.47 3.41 -1.11", "B 3.42 2.32 -0.92"]}, "run_times": ["relaxation with r²SCAN+rVV10 in our DFT code (2 atoms): 4 s on 8 vCPUs (AMD EPYC).", "starting structures, relaxed by the learned potential PET-MAD-S 1.6 (96 atoms): 117 s on 4 vCPUs (AMD EPYC).", "relaxation with r²SCAN+rVV10 in our DFT code (96 atoms): 33 s on 16 vCPUs (AMD EPYC).", "r²SCAN+rVV10 relaxations in our DFT code, with searches for lower electronic states, 11 runs (96 to 97 atoms): 25 to 262 s each on 16 vCPUs (AMD EPYC).", "a search for resting places and paths, by the learned potential PET-MAD-S 1.6 (97 atoms): 1,069 s on 8 vCPUs (AMD EPYC).", "r²SCAN+rVV10 climbing elastic band in our DFT code, with a search for lower electronic states at its top, 3 runs (97 atoms): 1,039 to 1,777 s each on 16 vCPUs (AMD EPYC).", "single points in our DFT code, with searches for lower electronic states, by r²SCAN+rVV10, rev-vdW-DF2, RPBE, 5 runs (1 to 97 atoms): 63 to 193 s each on 16 vCPUs (AMD EPYC).", "HSE06+rVV10 single point in our DFT code, started from r²SCAN+rVV10's, with searches for lower electronic states, 5 runs (1 to 97 atoms): 12 to 25 s each on one H200.", "single points in our DFT code, with searches for lower electronic states, by r²SCAN+rVV10 (96 atoms): 73 s on 16 vCPUs (AMD EPYC).", "r²SCAN+rVV10 relaxation of the solid metal in our DFT code (1 atoms): 16 s on 8 vCPUs (AMD EPYC)."]}